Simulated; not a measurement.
{"formula": "YPt3Sb", "space_group": "I4mm", "property": "electric field gradients and quadrupole couplings", "method": {"name": "r²SCAN", "program": "dft", "known_error": "These runs use's own PAW data, which differ from the ground state's."}, "notes": ["The gradients are for atoms at rest. Vzz is the tensor's principal value of largest size. A coupling is the size of eQVzz/h, for the isotope's tabulated quadrupole moment Q (Stone, IAEA, INDC(NDS)-0833, 2021). A site's number counts its element's sites in the structure's order.", "Spin–orbit coupling is left out, which can move the gradients at and beside Pt and Sb. In our tests it moved some heavy elements' by next to nothing, and Bi's in Bi₂Se₃ by over half."], "caution": "Some of these results are doubtful; see the notes after them.", "values": {"sites": {"Y": {"Vzz_1e21_V_per_m2": 9.03, "asymmetry": 0.0}, "Pt1": {"Vzz_1e21_V_per_m2": -12.6, "asymmetry": 0.0, "Vzz_axis": "along c (towards a neighbouring Sb)"}, "Pt2": {"Vzz_1e21_V_per_m2": -3.82, "asymmetry": 0.07, "Vzz_axis": "at right angles to c"}, "Sb": {"Vzz_1e21_V_per_m2": -12.2, "asymmetry": 0.0, "isotope": "121Sb", "quadrupole_coupling_size_MHz": 161, "highest_NQR_line_MHz": 48.2}}}, "structure": {"cell": {"a": 4.08, "c": 12.119}, "sites": [["Y", "2a", 0, 0, 0], ["Pt", "2a", 0, 0, 0.4538], ["Pt", "4b", 0, 0.5, 0.2998], ["Sb", "2a", 0, 0, 0.6618]], "relaxed_in": "r²SCAN", "starting_structure": "a guess, made by putting other elements into a known structure and scaling its cell"}, "ground_state": {"method": "r²SCAN", "program": "dft", "energy_above_hull_meV_per_atom": 131, "magnetic_order": "none"}, "notes_on_the_results": {"notes": ["By Löwdin's projections in the DFT code, Pt1's d orbitals hold 9.01 electrons, and dxy + dx²−y² − (dxz + dyz)/2 − dz² is +0.07, with z along the axis of Vzz; Pt2's d orbitals hold 9.05 electrons, and dxy + dx²−y² − (dxz + dyz)/2 − dz² is −0.03, with z along the axis of Vzz. These counts move charge from anions to cations, so they compare only between sites with like neighbours, and to about 0.03 electron. A positive imbalance makes Vzz more positive, but uneven p orbitals, which aren't counted, often outweigh it.", "The gradient at Pt1 and Pt2 is what is left of large parts that cancel.", "At Y and Sb, a coarser mesh of k-points may change the gradient by up to a quarter, or by 0.04 × 10²¹ V/m² where it is small.", "We haven't compared a gradient at Pt1 and Pt2 with measurement, so the known error doesn't cover it.", "The remaining notes are on the crystal's structure and ground state.", "The crystal's relaxation moved far from the starting structure."]}, "run_times": {"this_property": ["r²SCAN single point with electric field gradients (5 atoms, 4,000 k-points): 53 s on 4 vCPUs (Intel Xeon).", "r²SCAN single point with electric field gradients on a coarser k-mesh as a check (5 atoms, 1,944 k-points): 30 s on 4 vCPUs (Intel Xeon).", "r²SCAN single point (5 atoms, 864 k-points): 19 s on 4 vCPUs (AMD EPYC).", "Together these used 6.8 vCPU-minutes."]}}